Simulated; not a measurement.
{"formula": "C12H9BrN2", "space_group": "P-1", "property": "Bader charges", "method": {"name": "r²SCAN+rVV10, with Bader's analysis of the density", "program": "our DFT code", "known_error": "In our tests on over 100 crystals, our DFT code's and VASP's mean charges of an element differed by 0.01 e in the median, and by about 0.3 e at most, in perchlorates, where our DFT code's match a calculation with all the electrons."}, "notes": ["Sites are numbered by element in the order of the structure's list, and are given only where an element's atoms differ by 0.05 e or more.", "A Bader charge is not an oxidation state: in a salt it's usually smaller, and in an alloy it also counts how the atoms share the space.", "Our own script averages the atoms' charges, and gives any maximum of the density on a bond between two like atoms of a non-metal or metalloid to those atoms.", "The remaining notes are on the crystal's structure and ground state.", "In a crystal of molecules, the gap in r²SCAN+rVV10 was typically 35 to 45% narrower than by G₀W₀ in our tests."], "values": {"mean_charges_e": {"C": 0.17, "H": 0.15, "N": -1.32, "Br": -0.74}, "charges_of_unlike_sites_e": {"C1": 0.01, "C2": -0.01, "C3": 0.59, "C4": 0.42, "C5": 0.61, "C6": -0.03, "C7": 0.59, "C8": -0.02, "C9": 0.0, "C10": -0.02, "C11": -0.02, "C12": -0.04, "H1": 0.11, "H2": 0.12, "H3": 0.07, "H4": 0.16, "H5": 0.1, "H6": 0.5, "H7": 0.07, "H8": 0.12, "H9": 0.07, "N1": -1.27, "N2": -1.37}, "mean_basin_volumes_Å3": {"C": 10.2, "H": 5.9, "N": 14.3, "Br": 43.4}}, "structure": {"cell": {"a": 4.953, "b": 9.426, "c": 11.452, "alpha": 76.83, "beta": 78.45, "gamma": 78.11}, "sites": [["C", "2i", 0.0491, 0.2579, 0.3491], ["C", "2i", 0.0665, 0.7861, 0.064], ["C", "2i", 0.0886, 0.2885, 0.128], ["C", "2i", 0.1002, 0.8114, 0.851], ["C", "2i", 0.1253, 0.3093, 0.9232], ["C", "2i", 0.1174, 0.2899, 0.4527], ["C", "2i", 0.1318, 0.8444, 0.6383], ["C", "2i", 0.1599, 0.3283, 0.2308], ["C", "2i", 0.1822, 0.8477, 0.949], ["C", "2i", 0.2849, 0.3943, 0.4384], ["C", "2i", 0.3304, 0.4343, 0.2188], ["C", "2i", 0.3865, 0.468, 0.3218], ["H", "2i", 0.0336, 0.2337, 0.5423], ["H", "2i", 0.121, 0.8102, 0.1438], ["H", "2i", 0.2212, 0.3559, 0.8327], ["H", "2i", 0.2232, 0.8991, 0.5493], ["H", "2i", 0.3302, 0.9232, 0.9321], ["H", "2i", 0.3337, 0.9521, 0.7207], ["H", "2i", 0.3374, 0.4191, 0.518], ["H", "2i", 0.4143, 0.4889, 0.1287], ["H", "2i", 0.508, 0.5544, 0.3131], ["N", "2i", 0.2006, 0.3473, 0.0146], ["N", "2i", 0.2035, 0.8725, 0.7336], ["Br", "2i", 0.4264, 0.8787, 0.3049]], "relaxed_in": "r²SCAN+rVV10", "starting_structure": "a measured one from the Crystallography Open Database"}, "ground_state": {"method": "r²SCAN+rVV10", "program": "our DFT code", "energy_above_hull_meV_per_atom": 202, "magnetic_order": "none"}, "notes_on_the_results": {"notes": ["The remaining notes are on the crystal's structure and ground state.", "Its volume ends 6% smaller than in the measured structure from which it began. The calculation leaves out thermal and zero-point expansion."]}, "run_times": {"this_property": ["Our DFT code, r²SCAN+rVV10 single point with Bader charges (48 atoms, 96 k-points): 36 s on 16 vCPUs (Intel Xeon)."]}}